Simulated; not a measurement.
{"property": "adsorption energy", "adsorbate": "HF", "adsorbate_name": "hydrogen fluoride", "adsorbate_formula": "HF", "surface": "bare tetragonal W₂N(001), of the β-Mo₂N type", "series": ["Adsorption of the hydrides of C, N, O and F on bare tetragonal W₂N(001), of the β-Mo₂N type, changing the element", "Adsorption of the hydrogen halides on bare tetragonal W₂N(001), of the β-Mo₂N type, changing the halogen", "Adsorption of HF on the bare (100) faces of cubic nitrides and carbides, changing the compound"], "definition": "The energy of the slab with one adsorbate, less those of the relaxed clean slab and the free adsorbate, so that a negative one means binding. It has no zero-point, thermal or spin–orbit term.", "method": "Plane-wave PAW DFT, with a dipole correction and Gaussian smearing of 0.2 eV, extrapolated to none. r²SCAN+rVV10 relaxed the slabs at a cutoff of 570 eV with a shifted 2×2 mesh, and their energies are single points with a Γ-centred 3×3 mesh. rev-vdW-DF2, vdW-DF2 and RPBE each relaxed the lowest structure and its references again, with no search of its own (so a looser form may be lower in it) and with the slab scaled to its own lattice, at 510 eV (570 for vdW-DF2). The free adsorbate is in a box, at Γ with 0.01 eV of smearing. The DFT code's cutoffs are the middle of a smooth edge, and its single points have its search for lower electronic states. The slab's runs have no spin.", "slab": "The slab was cut from the bulk crystal, with 4 atomic layers. The lowest 2 are held at the bulk's places. The best arrangements from annealing with the learned potential PET-MAD-S were at most 0.01 eV lower in DFT. Its cell has 64 W and 32 N, and one adsorbate on one side, which is 0.68 per nm².", "search": "The learned potential PET-MAD with D3 and another learned potential proposed poses from 208 starts and 24 further moves. DFT took a few steps in 13 trials, and went on to relax 7. The search was for the whole molecule, and didn't look for its reactions, whose products may lie much lower. Starts were put in contact, so a barrier may lie between the gas and a structure here.", "known_errors": "Against 5 measured energies of small molecules on RuO₂, IrO₂ and TiN, r²SCAN+rVV10 failed our check. It missed them by 0.47 eV on average (41% of their mean), mostly binding too strongly. The other methods' errors in the energies were 31% in rev-vdW-DF2, 17% in vdW-DF2 and 36% in RPBE. None of those adsorbates had F. Against the RPA on its own structures, on Cu, Ru, Mo and TiN, r²SCAN+rVV10 bound molecules more strongly by 0.42 eV on average (44%, in 38 cases), and atoms and radicals by 0.45 eV (12%, in 17). rev-vdW-DF2 did so by 21% and 13%. In 70 random cases, two searches that were at least as thorough as this one differed by over 0.05 eV in five (by up to 1.2 eV, or about 50%), and in a sixth only one of them found a minimum with the molecule whole. So a lower structure is missed in a few per cent or more. In 25 cases, 1.3 to 2 times the area moved the energy by 0.02 eV on average (1%), and 0.19 at most. On ten metallic faces two more held layers moved CO's and O's energies by 0.06 eV on average (2%), and by 0.13 at most.", "notes": ["This ordered crystal is a model of the cubic phase, whose N atoms are disordered.", "The energies here count from a higher, metastable form."], "adsorption_energy_eV": {"r²SCAN+rVV10": -0.62, "rev-vdW-DF2": -0.5, "RPBE": -0.21}, "lower_product_from_another_start": {"about": "So in r²SCAN+rVV10 the whole adsorbate is at best metastable. The barrier to this wasn't calculated and may be high, and other products may lie lower.", "binding": "It is split into F (bonded to the surface's W) and H (bonded to the surface's W). Within the adsorbate 1 F–H bond opened.", "energy_from_the_same_zero_eV": {"r²SCAN+rVV10": -2.7, "rev-vdW-DF2": -2.36, "vdW-DF2": -2.73, "RPBE": -2.13}}, "in_r²SCAN+rVV10": {"geometry": {"about": "A bond here is a distance within 0.4 Å of the sum of two covalent radii, or 0.3 Å with H.", "binding": "Its F is bonded to 1 W of the surface.", "bonds_to_the_surface": {"adsorbate F to surface W (which had 3 N among its neighbours)": {"ang": [2.32], "bond_index_ICOBI": [0.19]}}, "height_of_its_lowest_F_over_the_outermost_N_and_W_ang": 2.1, "its_most_changed_bonds_free_and_adsorbed_ang": {"F–H": [[0.921, 0.969]]}, "largest_move_in_the_slab_but_for_H_ang": {"W": 0.07}, "shortest_distance_to_its_periodic_images_ang": 11.47}, "parts_of_the_energy_eV": {"straining_the_slab": 0.04, "straining_the_adsorbate": 0.06, "joining_the_two_in_those_shapes": -0.72}, "rVV10's_term_within_the_whole_eV": -0.12, "bader_charges_e": {"net_on_the_adsorbate's_atoms": -0.12, "at_its_closest_bonds_before_and_after": {"adsorbate F": [-0.72, -0.78], "surface W (which had 3 N among its neighbours)": [1.0, 1.14]}}, "dipole_of_the_free_adsorbate_debye": 1.79, "work_function_clean_and_covered_eV": [3.88, 3.92], "d_band_centre_of_the_clean_site_from_the_fermi_level_eV": {"W": -0.34}, "vibrations": {"about": "Harmonic and unscaled. The slab is fixed. Modes against the surface are rough, and those under 100 cm⁻¹ aren't listed.", "free_per_cm": [4092], "adsorbed_per_cm": [3054, 657, 308, 220, 128], "change_of_zero_point_energy_on_adsorption_eV": 0.02}, "other_relaxed_structures": [{"binding": "Its F is bonded to 1 W of the surface.", "closest_bonds": ["adsorbate F to surface W (which had 2 N among its neighbours), 2.34 Å"], "energy_from_the_same_zero_eV": -0.57}, {"binding": "Its F is bonded to 1 W of the surface.", "closest_bonds": ["adsorbate F to surface W (which had 3 N among its neighbours), 2.33 Å"], "energy_from_the_same_zero_eV": -0.53}], "structure": {"about": "In Å, from the slab's nearest atom, with z along the outward normal.", "cell_ang": [[12.103, 0.0, 0.0], [0.0, 12.103, 0.0], [0.0, 0.0, 23.0]], "adsorbate": ["F 0.46 -0.46 2.23", "H 1.11 -1.12 1.94"], "nearest_atoms_of_the_slab": ["W 0.00 0.00 0.00", "N 1.51 1.54 0.22", "N -1.54 -1.51 0.22", "W 3.02 0.02 -0.12", "W -0.02 -3.03 -0.12", "W 2.96 -2.97 0.01", "W 1.49 -1.49 -1.75", "N 4.54 -1.50 0.24", "N 1.49 -4.54 0.24", "W -3.04 0.00 -0.11"]}}, "as_the_other_functionals_relaxed_it": {"rev-vdW-DF2": {"lattice_longer_by_percent": 0.4, "bond_from_its_F_to_W_ang": 2.35}, "vdW-DF2": {"lattice_longer_by_percent": 2.9, "bond_from_its_F_to_W_ang": 2.44}, "RPBE": {"lattice_longer_by_percent": 1.2, "bond_from_its_F_to_W_ang": 2.55}}, "orbital_levels_from_the_vacuum_eV": {"about": "An empty level within 1.2 eV of the vacuum is left out.", "r²SCAN+rVV10": {"free_adsorbate": {"highest_filled": -10.07}}}, "runs_below": "They are those on the slab with its adsorbate, and any that ran out of memory. The references' had like inputs, and are left out with their warnings. The first steps were stopped after six on purpose, which the DFT code can call a failure.", "run_times": ["relaxations with a learned potential, and not DFT (98 atoms): 28 s on one shared H100.", "search for poses with the learned potential PET-MAD-S 1.6.0 and D3 (98 atoms): 509 s on 16 vCPUs (Intel Xeon).", "r²SCAN+rVV10 first steps from several poses in the DFT code, 4 runs (98 atoms): 531 to 1,027 s each on 8 vCPUs (AMD EPYC, Intel Xeon).", "r²SCAN+rVV10 relaxation, 2 runs (98 atoms): 373 to 457 s each on 8 vCPUs (AMD EPYC).", "r²SCAN+rVV10 forces at displaced structures, for vibrations, in the DFT code (98 atoms): 815 s on 8 vCPUs (AMD EPYC).", "r²SCAN+rVV10 single point, 4 runs (98 atoms): 481 to 767 s each on 16 vCPUs (AMD EPYC, Intel Xeon).", "rev-vdW-DF2 relaxation, 2 runs (98 atoms): 234 to 287 s each on 8 vCPUs (Intel Xeon).", "rev-vdW-DF2 single point, 2 runs (98 atoms): 61 to 98 s each on 16 vCPUs (AMD EPYC, Intel Xeon).", "vdW-DF2 relaxation, 2 runs (98 atoms): 420 to 569 s each on 8 vCPUs (Intel Xeon).", "vdW-DF2 single point, 2 runs (98 atoms): 79 to 85 s each on 16 vCPUs (AMD EPYC).", "RPBE relaxation, 2 runs (98 atoms): 119 to 152 s each on 8 vCPUs (AMD EPYC).", "RPBE single point, 2 runs (98 atoms): 55 to 86 s each on 16 vCPUs (AMD EPYC)."]}